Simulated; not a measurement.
{"formula": "RbNa2Mn3(P2O7)2Cl", "space_group": "C2/c", "property": "orbital make-up of the electronic states", "method": {"name": "r²SCAN+U (U = 1.7 eV on Mn), with Löwdin's projections of the states", "program": "our DFT code", "known_error": "In our tests on eleven compounds of Cr to Ni, VASP's U, which acts on other orbitals than our DFT code's, gave the d states 1 to 9 points more of the valence edge, in one made the lowest empty state another band's, and moved the d states' centre up by up to 0.4 eV and the anion's p down by up to 0.6 in the five where those were compared, while another choice of orbitals often changes a share by 10 to 60% of itself."}, "notes": ["Our DFT code projects the states on free atoms' orbitals, made orthogonal by Löwdin's method, and our own script averages over energy, so counts and shares are approximate.", "A shell's centre is the mean energy of the middle 80% of its filled states, over all its element's atoms, and its marks are the means around their 10% and 90% points. Its count includes its share of the bonds, so a formally empty shell has one too.", "What a shell has below the lowest energy that is counted, as in the 2s bands of N, O and F, is left out, so its count can be short.", "Energies are from the valence-band top, and states are counted down to −12 eV, or −17 for Rb 4p. A shell may have gaps between its marks, so its centre is a mean and needn't be a level. Weight in a distant band can pull a mark far out, and the centre too.", "The U lowers the filled states of the shell that it acts on and raises the empty ones, so these figures depend on its size.", "The shares of the highest filled and the lowest empty state are means over any states that are degenerate with them. Those within 0.3 eV can differ, since a flatter band nearby can outweigh that state.", "These states are calculated without spin–orbit coupling, which would split Rb 4p.", "The remaining notes are on the crystal's structure and ground state.", "In our tests on oxides of divalent Mn or Ni, the gap in r²SCAN with a U was mostly too narrow, by up to 1.8 eV.", "r²SCAN+U can choose the wrong magnetic order, or give one to a crystal that really has none."], "caution": "Some of these results are doubtful; see the notes after them.", "values": {"filled_shells": {"Rb 4p": {"electrons_per_atom": 6.0, "centre_eV": -9.89, "lower_mark_eV": -10.0, "upper_mark_eV": -9.8}, "Mn 3d": {"electrons_per_atom": 5.2, "centre_eV": -2.25, "lower_mark_eV": -4.8, "upper_mark_eV": -0.5}, "P 3p": {"electrons_per_atom": 1.1, "centre_eV": -6.3, "lower_mark_eV": -9.7, "upper_mark_eV": -3.5}, "O 2p": {"electrons_per_atom": 5.1, "centre_eV": -3.99, "lower_mark_eV": -7.4, "upper_mark_eV": -1.7}, "Cl 3p": {"electrons_per_atom": 5.7, "centre_eV": -2.85, "lower_mark_eV": -4.4, "upper_mark_eV": -1.3}}, "shares_within_0.3_eV_of_the_valence_band_top_percent": {"Mn 3d": 54, "O 2p": 37, "Cl 3p": 3, "P 3p": 1, "the rest": 5}, "shares_within_0.3_eV_of_the_conduction_band_bottom_percent": {"Mn 3d": 4, "O 2p": 3, "the rest": 93}, "shares_of_the_highest_filled_state_percent": {"Mn 3d": 52, "O 2p": 36, "Cl 3p": 5, "P 3p": 1, "the rest": 5}, "shares_of_the_lowest_empty_state_percent": {"Mn 3d": 3, "O 2p": 1, "the rest": 96}}, "structure": {"cell": {"a": 21.173, "b": 5.243, "c": 13.857, "beta": 119.55}, "sites": [["Rb", "4a", 0, 0, 0], ["Na", "8f", 0.2208, 0.0269, 0.1544], ["Mn", "4e", 0, 0.5522, 0.25], ["Mn", "8f", 0.1565, 0.0126, 0.8443], ["P", "8f", 0.1184, 0.4948, 0.6702], ["P", "8f", 0.1581, 0.4848, 0.4932], ["O", "8f", 0.0405, 0.5005, 0.6457], ["O", "8f", 0.1076, 0.4525, 0.0478], ["O", "8f", 0.1189, 0.3713, 0.8832], ["O", "8f", 0.1547, 0.2359, 0.7076], ["O", "8f", 0.1585, 0.1976, 0.4786], ["O", "8f", 0.1664, 0.2907, 0.2447], ["O", "8f", 0.2317, 0.4052, 0.0735], ["Cl", "4e", 0, 0.0403, 0.25]], "relaxed_in": "r²SCAN+U (U = 1.7 eV on Mn)", "starting_structure": "a measured one from the Crystallography Open Database"}, "ground_state": {"method": "r²SCAN+U", "program": "our DFT code", "energy_above_hull_meV_per_atom": 0, "magnetic_order": "antiferromagnetic"}, "notes_on_the_results": {"notes": ["The highest energy at which Rb 4p holds most of the states is −9.78 eV, and the next band begins 1.25 eV above that.", "The rest of the states lies in shells that aren't named, such as most elements' outer s, or in no orbital, as between the atoms. At the conduction-band bottom it is so large that the named shells are a poor description. Most metals' empty p shells aren't projected on, so their neighbours' counts and shares take in part of that weight."]}, "run_times": {"this_property": ["Our DFT code, r²SCAN+U single point with density of states (100 atoms, 3×3×3 k-mesh, 180-point k-mesh for the density of states, spin-polarised): 62 min on 16 vCPUs (AMD EPYC)."]}}